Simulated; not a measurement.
{"film": "Ni2Si", "face": "δ-Ni₂Si(100)", "precursor": "NiCp(NO)", "co_reactants": ["Si2H6"], "abbreviations": {"CpH": "cyclopentadiene, C5H6", "Cp": "cyclopentadienyl, C5H5"}, "about": "A calculated cycle of thermal atomic layer deposition (ALD), in growth on one face of the film itself, so it says nothing of nucleation on another material. Its values are calculated, and use a measurement only where they say so. The precursor and the process may never have been tried, and volatility wasn't calculated. * marks an adsorbed species, (g) a gas and (s) a solid. Formulas show which atoms are joined, and no multiple bonds.", "caveat": "In rev-vdW-DF2's tests of this slab with Cl, CO and an adatom, a finer k-mesh than the energies' moved an energy of adsorption by up to 0.007 eV (0.5%), a wider cell (where the site was the same) by 0.009 eV (0.7%), and more held layers by 0.07 eV (5.0%), where the percentages are of those energies' mean size. The film is taken to be this form of the crystal, though it may grow in another, or be amorphous.", "series": ["Thermal ALD on δ-Ni₂Si(100) with Si2H6, in which the metal's precursor changes", "Thermal ALD on δ-Ni₂Si(100) from NiCp(NO), in which the co-reactant changes", "Thermal ALD from NiCp(NO) and Si2H6, in which the film or its face changes"], "conditions": "NiCp(NO) at 10 Pa for 2 s, then Si2H6 at 100 Pa for 10 s, each followed by 5 s in vacuum.", "method": {"slab": "The slab was cut from the crystal at rev-vdW-DF2's lattice (a = 5.016, b = 3.715, c = 7.040 Å), and is 6.9 Å thick, with its lowest 44% of atoms held and Ni outermost. In rev-vdW-DF2 it had the lowest surface energy, by only 1 to 3%, of 57 endings of 9 low-index faces that aren't polar, each in its smallest cell, at chemical potentials midway between those of the film's equilibria with its two neighbouring solids.", "dft": "Plane-wave PAW DFT in our DFT code. Each adsorbed fragment and each step was calculated alone on a slab about 11 to 14 Å wide. Learned potentials proposed poses and paths, and rev-vdW-DF2 gave the structures and the adsorbates' harmonic vibrations. r²SCAN+rVV10, optB88-vdW and RPBE are single points on those. optB88-vdW is close kin to rev-vdW-DF2, so their agreement shows little. RPBE has no dispersion, and can leave a molecule unbound on those structures, which acts as a false barrier to its landing, so its kinetics means little for bulky precursors.", "network": "The steps were listed by rule: the loss of each ligand, the scissions of small fragments, chosen transfers of H and of ligands, and the ways to volatile products. A step outside that list may be faster. A metal complex or silane that any of our cycles doses is taken only in the pose in which it lands, even where a step makes it on the face. Some have a form that is lower by 0.2 to about 2 eV, so such a step can be far too slow. A larger ligand breaks down only by the one or two routes that a rough search with the learned potential PET-MAD found easiest, and takes H in one order. That choice matters: for one Ru precursor, adding other cycles' carbon fragments cut the growth 7 to 600 times, and the precursor's own deposition thousands of times.", "rates": "Harmonic transition-state theory, on the adsorbates' own modes less a saddle's lowest, with those under 50 cm⁻¹ raised to that, and ideal gases with their full entropy. There's no tunnelling, and equivalent paths count once. Diffusion and a molecule's landing in its adsorbed state are assumed to have no barrier. An atom joins or leaves a solid, with no barrier, as a bare adatom. On a flat face a lone one usually lies well above the solid, so the last ligand may leave more easily at a real step or island. A metal atom can also do so with one of the face's O, as at a kink, and in a further run with one halogen. Either can give etching, which may or may not be real. Where DFT's layers of a compound film's own elements, or of Al or Zn, gather into islands, atoms also pass straight between those and the solids, which can speed etching as well as growth, though a step's values are a lone adatom's. Other atoms first have to leave theirs.", "simulation": "Our own mean-field rate equations, with 15 sites a nm² and nothing fitted to measurements, ran from the clean face for up to 100 cycles. Residues can go on building up for thousands, so even a growth that isn't marked as still changing may later fall, or stop. By-products never return, one with a metal, Si or B but no C or H leaves no faster than its vapour pressure in that functional allows (where it isn't also a reactant, and the calculated solids and 100 Pa of O2 can make it up; RPBE's is often many powers of ten above the others', and can give false etching), and the face keeps its structure. In a cycle, residues stay on top and block the face, and a solid that their chemical potentials favour is only noted. The precursor was also run by itself, on the steps that all its cycles on this face share, and once more with its metal's carbides, nitrides, oxides and phosphides free to grow and one atomic layer of the film within reach. Any carbon of its own can also become graphite, with no barrier, in a third such run, and in no other. In those three its own O, and its N except on a nitride, are crowded as its other fragments are. No other solid has a surface of its own, so the model can miss the growth of an oxide that ends a real window. The cycles ended sooner only where they repeated exactly, or were very slow to integrate. Any others are marked as still changing if their deposit varied by over 5% plus 0.005 atoms a nm² in the last 30, unless they swing. A swing's mean can depend on the time steps. The metal and each calculated compound of the film's two elements can grow, with no barrier to nucleation or to mixing, though a bare metal atom reaches a compound only through its pure solid, and one atomic layer of the earlier film can react in each cycle, or in the whole of a reactant's run by itself. Many windows rest on that depth. Si or B that nothing takes up stays adsorbed, so its dose limits itself by assumption. Bare foreign adatoms that are under 1e-20 a site name no solid, unless the face also holds islands of them, or bare carbon chains.", "crowding": "A fragment's binding weakens as in DFT's layers of it, or of one with the same two or more atoms other than H, and steeply beyond the densest, which a small cell can make too sharp for a large ligand. Any other, and NH3, is raised by the layer's spreading pressure times its van der Waals footprint, and if it's volatile by at most its binding. Any attraction in DFT's layers is left out, unless single atoms gather into islands. A gas with a calculated vapour pressure counts as volatile above 1e-4 Pa, a sharp switch that can itself start or stop the growth. Only this cycle's own layers lend their curves, so another cycle on this face may crowd the same fragment differently. A molecule that may lie on top of the layer takes almost no room, so one that evaporates slowly can pile up past a layer. A metal complex's saddle is raised as its reactants are, and any other by the mean of its two sides. There are no hydrogen bonds between unlike species, so NH3 and H2O are hindered too much. In 5678 of our rev-vdW-DF2 calculations of a fragment or a saddle in a layer of another, made after this rule was chosen, the mean rise was 0.52 eV, and 0.80 eV by this rule, whose mean error was 0.50 eV (77% of the rises' mean size). 40% of those layers were of O, CO, Cl or F, and 75% on pure metals. A full layer can jam, since a step's products need their whole size in it, which can give a false lack of growth. Growth can be very sensitive to those sizes: making one residue 7% smaller cut one cycle's a hundredfold, and giving fragments that differ only in H their own sizes, in place of one, moved some onsets by over 200 K, in several functionals alike. The model also assumes that H crowds only H, that bare metal atoms crowd only each other, that a co-reactant's own O, N, halogen, Si, B, Al or Zn species crowd only each other (but for O beside a halide or oxide precursor), and that all the rest crowd each other. In DFT's layers those groups do crowd each other. The assumption stands in for a real layer's defects and for reactions on top of it, so the groups' amounts can add up to more than a real face holds. One further run has a single group. Where a layer was calculated in two cells, and its lone fragment binds more strongly in the wider one than in the narrower, that gain counts as part of the crowding here, also for the fragments that take its curve, and so isn't in the printed steps."}, "checks_against_measurements": ["This model missed our pass mark against published processes (70% of each outcome right, and temperatures within 50 K, better than guessing their median and 75% in order). So did an earlier version, whose cases guided its changes. It ran at its own doses, on flat faces, and is fitted to no case, but wasn't built blind to any. Growth counted, self-limited or not, at any temperature that the paper tried, unless one foreign solid stayed favoured. The figures are rev-vdW-DF2's. Its new cases are too few for a pass. Of 6 processes that grew the metal, it grew it in 3, but all of those are just old cases with one more dose. In 6 that grew an oxide or a nitride, it grew no metal, but nothing else either. For 7 precursors, its temperatures of decomposition were a mean 219 K from the published ones (42% of the absolute temperature; +162 K with its sign), or 120 K (23%; +40 K) if their carbon can become graphite, against 85 K for guessing their median. Many of the published ones are only upper bounds, and one is disputed. On the old cases, which are no test of the changes, it grew the metal in 19 of the 24 that did (RPBE in 4, and rev-vdW-DF2 in 2 if every adsorbate crowds every other), and wrongly in 3 of the 11 that didn't. It was off by 78 K (16%; +58 K) in 18 lowest reported temperatures of growth, against 47 K for guessing, and by 267 K (50%; +255 K) in 8 of decomposition, or 126 K (24%; +37 K) with graphite, against 86 K. Temperatures outside 50 to 650 °C count as those ends, and without graphite 9 of the 15 precursors didn't decompose below 650 °C. Most of the processes that grew the metal burn the ligands of Ru, Rh or Ir, and none confirms the model's growth from a chloride, or of a silicide or an aluminide.", "Against the tabulated enthalpies of 26 whole reactions of 12 precursors (halides, carbonyls and RuO₄), for each molecule of precursor, the mean absolute error was 1.57 eV (47% of the mean size) in rev-vdW-DF2, 1.59 (47%) in r²SCAN+rVV10, 1.94 (57%) in optB88-vdW and 1.76 (52%) in RPBE. Every one was too far uphill in every method, so the methods' spread doesn't show this error. VASP repeated three of them in all but RPBE, and was a further 0.05 to 0.36 eV uphill (2% to 13% of the error). In rev-vdW-DF2, 93 differences between them of over 0.3 eV (5.1 on average) were 15% off, and 95% had the right sign. So rev-vdW-DF2 missed our pass mark (0.5 eV and 15%). For 3 that burn two precursors' ligands, the mean absolute error was 5.53 eV (8.9% of the mean size) in rev-vdW-DF2, 4.46 (7.1%) in r²SCAN+rVV10, 5.67 (9.1%) in optB88-vdW and 4.88 (7.8%) in RPBE. So rev-vdW-DF2 missed our pass mark (the same).", "Against 15 barriers of small molecules on Ru, Rh, Ir and NiAl, derived from measurements (three are those of functionals that match molecular beams, one of them RPBE), the mean absolute error was 0.41 eV (46% of the mean size) in rev-vdW-DF2, 0.50 (55%) in r²SCAN+rVV10, 0.35 (39%) in optB88-vdW and 0.16 (18%) in RPBE. On average rev-vdW-DF2 put the 7 from the gas 0.56 eV (77%) too low, the 5 splittings on the surface 0.29 eV (31%) too low and the 3 recombinations 0.28 eV (22%) too high. In rev-vdW-DF2, 29 differences between them of over 0.2 eV (0.87 on average) were 58% off, and 86% had the right sign. So rev-vdW-DF2 missed our pass mark (0.2 eV and 25%, with differences under 50% off and 85% right in sign). RPBE met it. Trends between faces are barely tested. No measured case had a halogen, a precursor or a large ligand, or was on Mo or a silicide.", "Against 9 binding energies of H, O and small molecules on Ru, Rh and Ir, derived from measurements, the mean absolute error was 0.33 eV (29% of the mean size) in rev-vdW-DF2, 0.49 (43%) in r²SCAN+rVV10, 0.33 (29%) in optB88-vdW and 0.29 (25%) in RPBE. In rev-vdW-DF2, all of them were too strong. RPBE's error is mostly that of NH₃ and two alkanes, which it binds too weakly or not at all. In rev-vdW-DF2, 7 differences between them of over 0.2 eV (0.61 on average) were 25% off, and 100% had the right sign. So rev-vdW-DF2 missed our pass mark (0.2 eV and 25%, with differences under 50% off and 85% right in sign). Trends between faces are barely tested. No measured case had a halogen, a precursor or a large ligand, or was on Mo or a compound."], "this_network": {"fragments": 78, "steps": {"with a saddle": 109, "with no saddle on their lowest proposed path": 1}, "layers": 22}, "how_steps_are_given": "Each functional's list is the reaction energy and the barrier (electronic, in eV), and log10 of the rate constant per second at 200, 300 and 400 °C. All are for the bare face, and count from reactants that lie apart, so crowding changes them. A rate is the constant times each reactant's coverage, and a landing's is for one site at its dose's pressure. The bonds and the prefactor are rev-vdW-DF2's, and the prefactor goes with the electronic barrier at 300 °C. The lists of fastest steps rank only scissions, chosen transfers and desorption, and not additions or most other reverse steps, which may be faster.", "cycle": {"simulation": "rev-vdW-DF2's at 150 °C", "outcome": "self-limited growth, off the film's composition", "its last cycle's balance for each Ni atom, to two figures, without traces but with side reactions, which an endless supply of gas can make huge": "NiCp(NO)(g) + Si2H6(g) → NiSi2(s) + CpH(g) + 2.5 H2(g) + NO(g)", "route": "One closed route along that cycle's net flows, for one unit of NiSi2. Others run beside it, so its net reaction needn't be the balance.", "net": {"reaction": "NiCp(NO)(g) + Si2H6(g) → NiSi2(s) + CpH(g) + 5/2 H2(g) + NO(g)", "electronic energy, and free energy at 200, 300 and 400 °C with each gas at 1 bar, in eV": {"rev-vdW-DF2": [-0.52, -1.96, -2.24, -2.52], "r²SCAN+rVV10": [-0.73, -2.17, -2.45, -2.73], "optB88-vdW": [-0.3, -1.74, -2.02, -2.3], "RPBE": [-0.08, -1.52, -1.79, -2.08]}, "agreement": "The functionals agree on the sign at 300 °C, where they differ by up to 0.66 eV, or 31% of its mean size.", "by_other_methods": {"about": "Enthalpy at 298 K, partly from measurement. The gases and the solid's free atoms are in each method, in Gaussians, with rev-vdW-DF2's vibrations. The atoms condense by their elements' measured enthalpies of sublimation (CRC Handbook, 2000), and a compound forms from its elements in rev-vdW-DF2. It has no spin–orbit coupling, whose lowering of a heavy atom would put deposition further downhill. No rate or simulation uses it. Against the tabulated enthalpies of 12 reductions of gaseous halides and oxides by H₂, the mean absolute error was 0.46 eV (20% of the mean size) in ωB97M-V, 0.55 (23%) in ωB97M(2) and 0.35 (15%) in CCSD(T). So ωB97M-V missed our pass mark (0.5 eV and 15%). On the 26 reactions by which the slabs' methods were checked, the mean absolute error was 0.72 eV (21% of the mean size) in ωB97M-V, 0.85 (25%) in ωB97M(2) and 0.32 (9.4%) in CCSD(T). On the 3 that burn ligands, the mean absolute error was 1.68 eV (2.7% of the mean size) in ωB97M-V, 1.68 (2.7%) in ωB97M(2) and 0.32 (2.1%) in CCSD(T) (on the 1 that gave a value). No scored case had Rh or Ir. The double hybrid ωB97M(2) can break down on Ni and Co complexes: it gives 4.0 eV for Ni(CO)4 → Ni + 4 CO, over twice CCSD(T)'s 1.9. No scored case had Co.", "enthalpy_at_25_°C_eV": {"CCSD(T)": -0.95, "ωB97M-V": -2.11, "ωB97M(2)": -0.35}}}, "doses": [{"dose": "NiCp(NO)", "sum": "NiCp(NO)(g) + 2 Si* → NiSi2(s) + 2/3 CpH(g) + 1/3 cyclo[CCCHCHCH]* + NO(g)", "steps": [{"step": "NiCp(NO)(g) → NiCp(NO)*", "rev-vdW-DF2": [-2.93, 0.0, 3.8, 3.8, 3.7], "r²SCAN+rVV10": [-3.27, 0.0, 3.8, 3.8, 3.7], "optB88-vdW": [-2.87, 0.0, 3.8, 3.8, 3.7], "RPBE": [-1.34, 0.0, 3.8, 3.8, 3.7]}, {"step": "NiCp(NO)* → Ni(cyclo[CCHCHCHCH])(NO)* + H*", "times": "1/3", "rev-vdW-DF2": [0.84, 1.07, 4.0, 5.7, 6.9], "r²SCAN+rVV10": [0.9, 1.05, 4.2, 5.9, 7.1], "optB88-vdW": [0.91, 1.21, 2.6, 4.5, 5.9], "RPBE": [0.86, 1.22, 2.5, 4.4, 5.8], "bonds_at_the_saddle": "C–H 1.90 Å", "log10_prefactor": 15.1}, {"step": "Ni(cyclo[CCHCHCHCH])(NO)* → Ni(NO)* + cyclo[CCHCHCHCH]*", "times": "1/3", "rev-vdW-DF2": [0.06, 0.6, 6.7, 7.8, 8.6], "r²SCAN+rVV10": [-0.05, 0.57, 7.1, 8.1, 8.8], "optB88-vdW": [0.09, 0.65, 6.2, 7.4, 8.2], "RPBE": [-0.16, 0.57, 7.0, 8.0, 8.8], "bonds_at_the_saddle": "Ni–C 2.66 Å", "log10_prefactor": 13.1}, {"step": "cyclo[CCHCHCHCH]* → cyclo[CCCHCHCH]* + H*", "times": "1/3", "rev-vdW-DF2": [0.2, 0.76, 6.9, 8.1, 8.9], "r²SCAN+rVV10": [0.19, 0.83, 6.1, 7.4, 8.3], "optB88-vdW": [0.21, 0.79, 6.6, 7.8, 8.7], "RPBE": [0.29, 0.81, 6.4, 7.7, 8.5], "bonds_at_the_saddle": "C–H 1.85 Å", "log10_prefactor": 14.8}, {"step": "NiCp(NO)* + H* → Ni(NO)* + CpH*", "times": "2/3", "note": "Its top is the highest of several saddles.", "rev-vdW-DF2": [-0.12, 0.57, 6.6, 7.6, 8.4], "r²SCAN+rVV10": [-0.08, 0.57, 6.6, 7.6, 8.4], "optB88-vdW": [-0.18, 0.62, 6.1, 7.3, 8.1], "RPBE": [-0.39, 0.61, 6.2, 7.4, 8.1], "bonds_at_the_saddle": "Ni–C 2.02 Å, C–H 1.46 Å", "log10_prefactor": 12.7}, {"step": "CpH* → CpH(g)", "times": "2/3", "rev-vdW-DF2": [2.15, 2.15, -4.3, -0.4, 2.2], "r²SCAN+rVV10": [2.41, 2.41, -7.1, -2.7, 0.3], "optB88-vdW": [2.06, 2.06, -3.3, 0.3, 2.9], "RPBE": [0.99, 0.99, 8.1, 9.8, 10.9], "log10_prefactor": 18.5}, {"step": "Ni(NO)* → Ni* + NO*", "rev-vdW-DF2": [0.09, 0.39, 7.7, 8.4, 8.9], "r²SCAN+rVV10": [0.12, 0.4, 7.7, 8.4, 8.9], "optB88-vdW": [0.09, 0.37, 8.0, 8.7, 9.1], "RPBE": [0.08, 0.5, 6.5, 7.4, 8.1], "bonds_at_the_saddle": "Ni–O 2.51 Å", "log10_prefactor": 11.9}, {"step": "NO* → NO(g)", "rev-vdW-DF2": [2.17, 2.17, -6.6, -2.7, 0.0], "r²SCAN+rVV10": [2.19, 2.19, -6.8, -2.9, -0.2], "optB88-vdW": [2.08, 2.08, -5.6, -1.9, 0.7], "RPBE": [1.77, 1.77, -2.3, 0.8, 3.0], "log10_prefactor": 16.4}, {"step": "Ni* → Ni(s)", "reaction_energy_eV": {"rev-vdW-DF2": -0.06, "r²SCAN+rVV10": -0.2, "optB88-vdW": -0.02, "RPBE": 0.08}}, {"step": "1/2 Ni(s) + Si* → 1/2 NiSi2(s)", "times": "2", "reaction_energy_eV": {"rev-vdW-DF2": -0.05, "r²SCAN+rVV10": -0.16, "optB88-vdW": -0.03, "RPBE": 0.04}}]}, {"dose": "Si2H6", "sum": "1/3 cyclo[CCCHCHCH]* + Si2H6(g) → 1/3 CpH(g) + 5/2 H2(g) + 2 Si*", "steps": [{"step": "Si2H6(g) → Si2H6*", "rev-vdW-DF2": [-3.0, 0.0, 5.0, 5.0, 4.9], "r²SCAN+rVV10": [-3.45, 0.0, 5.0, 5.0, 4.9], "optB88-vdW": [-2.71, 0.0, 5.0, 5.0, 4.9], "RPBE": [-2.06, 0.0, 5.0, 5.0, 4.9]}, {"step": "Si2H6* → SiH3SiH2* + H*, with no saddle by assumption", "note": "Many starts of Si2H6* fell apart as they relaxed on the learned potential PET-MAD, so the simulation lets it split and rejoin with no saddle, beside any path that has one. DFT didn't test that.", "reaction_energy_eV": {"rev-vdW-DF2": -0.13, "r²SCAN+rVV10": -0.14, "optB88-vdW": -0.1, "RPBE": -0.1}}, {"step": "SiH3SiH2* → SiH2* + SiH3*", "rev-vdW-DF2": [-0.35, 0.37, 9.0, 9.6, 10.0], "r²SCAN+rVV10": [-0.5, 0.41, 8.6, 9.3, 9.7], "optB88-vdW": [-0.21, 0.39, 8.8, 9.4, 9.9], "RPBE": [-0.21, 0.42, 8.4, 9.1, 9.6], "bonds_at_the_saddle": "Si–Si 3.44 Å", "log10_prefactor": 12.9}, {"step": "SiH3* → SiH2* + H*", "rev-vdW-DF2": [0.37, 0.37, 9.9, 10.5, 11.0], "r²SCAN+rVV10": [0.43, 0.43, 9.4, 10.1, 10.7], "optB88-vdW": [0.39, 0.41, 9.6, 10.3, 10.8], "RPBE": [0.35, 0.37, 9.9, 10.5, 11.0], "bonds_at_the_saddle": "Si–H 2.37 Å", "log10_prefactor": 13.8}, {"step": "SiH2* → SiH* + H*", "times": "2", "rev-vdW-DF2": [0.03, 0.34, 10.3, 10.8, 11.2], "r²SCAN+rVV10": [0.02, 0.41, 9.5, 10.2, 10.7], "optB88-vdW": [0.06, 0.37, 9.9, 10.5, 10.9], "RPBE": [-0.06, 0.3, 10.6, 11.1, 11.5], "bonds_at_the_saddle": "Si–H 2.30 Å", "log10_prefactor": 13.8}, {"step": "SiH* → Si* + H*", "times": "2", "rev-vdW-DF2": [-0.02, 0.22, 11.4, 11.7, 12.0], "r²SCAN+rVV10": [0.17, 0.29, 10.7, 11.1, 11.5], "optB88-vdW": [0.01, 0.29, 10.7, 11.2, 11.5], "RPBE": [-0.05, 0.37, 9.9, 10.5, 10.9], "bonds_at_the_saddle": "Si–H 1.91 Å", "log10_prefactor": 13.7}, {"step": "cyclo[CCCHCHCH]* + H* → cyclo[CCHCHCHCH]*", "times": "1/3", "rev-vdW-DF2": [-0.2, 0.56, 7.6, 8.6, 9.4], "r²SCAN+rVV10": [-0.19, 0.64, 6.7, 7.9, 8.8], "optB88-vdW": [-0.21, 0.58, 7.4, 8.4, 9.2], "RPBE": [-0.29, 0.52, 8.0, 9.0, 9.7], "bonds_at_the_saddle": "C–H 1.85 Å", "log10_prefactor": 13.6}, {"step": "cyclo[CCHCHCHCH]* + H* → (Cp)*", "times": "1/3", "rev-vdW-DF2": [-0.65, 0.37, 9.1, 9.8, 10.3], "r²SCAN+rVV10": [-0.5, 0.36, 9.2, 9.9, 10.4], "optB88-vdW": [-0.74, 0.37, 9.2, 9.9, 10.4], "RPBE": [-0.62, 0.44, 8.4, 9.2, 9.8], "bonds_at_the_saddle": "C–H 1.82 Å", "log10_prefactor": 13.1}, {"step": "(Cp)* + H* → CpH*", "times": "1/3", "rev-vdW-DF2": [-0.37, 0.68, 5.1, 6.4, 7.3], "r²SCAN+rVV10": [-0.43, 0.64, 5.4, 6.7, 7.5], "optB88-vdW": [-0.43, 0.73, 4.6, 5.9, 6.9], "RPBE": [-0.46, 0.71, 4.7, 6.1, 7.0], "bonds_at_the_saddle": "C–H 1.59 Å", "log10_prefactor": 12.3}, {"step": "CpH* → CpH(g)", "times": "1/3", "values": "as above"}, {"step": "2 H* → H2*", "times": "5/2", "rev-vdW-DF2": [-0.04, 0.4, 9.3, 10.1, 10.7], "r²SCAN+rVV10": [-0.05, 0.37, 9.7, 10.4, 10.9], "optB88-vdW": [-0.09, 0.4, 9.4, 10.2, 10.7], "RPBE": [-0.01, 0.47, 8.7, 9.6, 10.2], "bonds_at_the_saddle": "H–H 1.59 Å", "log10_prefactor": 13.7}, {"step": "H2* → H2(g)", "times": "5/2", "rev-vdW-DF2": [0.58, 0.58, 9.0, 9.9, 10.6], "r²SCAN+rVV10": [0.73, 0.73, 7.4, 8.6, 9.5], "optB88-vdW": [0.52, 0.52, 9.7, 10.5, 11.1], "RPBE": [0.37, 0.37, 11.2, 11.7, 12.1], "log10_prefactor": 15.0}]}]}, "competing_reactions": {"fastest_steps_of_each_reactant_and_ligand": {"NiCp(NO)*": [{"step": "NiCp(NO)* → Ni(Cp)* + NO*", "rev-vdW-DF2": [0.0, 0.61, 7.7, 8.8, 9.5], "r²SCAN+rVV10": [-0.01, 0.67, 7.0, 8.2, 9.1], "optB88-vdW": [0.02, 0.6, 7.7, 8.8, 9.6], "RPBE": [-0.16, 0.44, 9.4, 10.2, 10.8], "bonds_at_the_saddle": "Ni–N 3.31 Å", "log10_prefactor": 14.1}, {"step": "NiCp(NO)* + H* → Ni(NO)* + CpH*", "values": "as above"}, {"step": "NiCp(NO)* → Ni(cyclo[CCHCHCHCH])(NO)* + H*", "values": "as above"}, {"step": "NiCp(NO)* → NiCp(NO)(g)", "rev-vdW-DF2": [2.93, 2.93, -13.4, -8.0, -4.2], "r²SCAN+rVV10": [3.27, 3.27, -16.9, -10.9, -6.7], "optB88-vdW": [2.87, 2.87, -12.7, -7.4, -3.8], "RPBE": [1.34, 1.34, 3.6, 6.1, 7.7], "log10_prefactor": 17.8}], "Si2H6*": [{"step": "Si2H6* → SiH3SiH2* + H*", "rev-vdW-DF2": [-0.13, 0.02, 13.0, 13.1, 13.1], "r²SCAN+rVV10": [-0.14, 0.01, 13.0, 13.1, 13.1], "optB88-vdW": [-0.1, 0.04, 12.9, 12.9, 13.0], "RPBE": [-0.1, 0.03, 12.9, 13.0, 13.0], "bonds_at_the_saddle": "Si–H 2.08 Å", "log10_prefactor": 13.3}, {"step": "Si2H6* → 2 SiH3*", "rev-vdW-DF2": [-0.85, 0.8, 4.6, 6.2, 7.4], "r²SCAN+rVV10": [-1.06, 0.95, 2.9, 4.8, 6.2], "optB88-vdW": [-0.7, 0.67, 5.9, 7.3, 8.3], "RPBE": [-0.66, 0.83, 4.2, 5.9, 7.1], "bonds_at_the_saddle": "Si–Si 3.29 Å", "log10_prefactor": 13.2}, {"step": "Si2H6* → Si2H6(g)", "rev-vdW-DF2": [3.0, 3.0, -14.2, -8.6, -4.7], "r²SCAN+rVV10": [3.45, 3.45, -19.0, -12.5, -8.0], "optB88-vdW": [2.71, 2.71, -11.1, -6.0, -2.5], "RPBE": [2.06, 2.06, -4.2, -0.3, 2.4], "log10_prefactor": 17.8}], "(Cp)*": [{"step": "(Cp)* → cyclo[CCHCHCHCH]* + H*", "rev-vdW-DF2": [0.65, 1.02, 2.5, 4.3, 5.6], "r²SCAN+rVV10": [0.5, 0.87, 4.2, 5.7, 6.7], "optB88-vdW": [0.74, 1.11, 1.6, 3.5, 4.9], "RPBE": [0.62, 1.07, 2.0, 3.9, 5.2], "bonds_at_the_saddle": "C–H 1.82 Å", "log10_prefactor": 13.3}, {"step": "(Cp)* → CHCHCHCHCH*", "rev-vdW-DF2": [0.86, 1.07, 1.0, 2.9, 4.3], "r²SCAN+rVV10": [0.86, 1.11, 0.6, 2.6, 4.0], "optB88-vdW": [0.87, 1.1, 0.7, 2.7, 4.1], "RPBE": [0.92, 1.13, 0.4, 2.4, 3.9], "bonds_at_the_saddle": "C–C 2.09 Å", "log10_prefactor": 12.4}], "NO*": [{"step": "NO* → N* + O*", "rev-vdW-DF2": [-1.4, 1.03, 1.5, 3.3, 4.6], "r²SCAN+rVV10": [-1.7, 0.96, 2.2, 3.9, 5.1], "optB88-vdW": [-1.48, 1.02, 1.5, 3.3, 4.6], "RPBE": [-0.91, 1.37, -2.2, 0.3, 2.0], "bonds_at_the_saddle": "N–O 1.53 Å", "log10_prefactor": 12.3}, {"step": "NO* → NO(g)", "values": "as above"}]}, "the_precursor_alone": {"about": "One dose and purge of the precursor on the clean face at 400 °C, in rev-vdW-DF2's simulation.", "gases_given_off_less_taken_up_per_nm2": {"NiCp(NO)(g)": -6.5, "NO(g)": 6.3, "H2(g)": 2.7, "CpH(g)": 2.2, "N2(g)": 0.1, "C2H2(g)": 0.0059}, "left_on_each_nm2": {"cyclo[CCCHCHCH]*": 3.5, "Ni*": 3.3, "cyclo[CH(Si)CHCHCHCH]*": 0.51, "CHCHC*": 0.23, "C2*": 0.22, "O*": 0.2}, "one_of_its_routes": "NiCp(NO)(g) → Ni* + 2/3 CpH(g) + 1/3 cyclo[CCCHCHCH]* + NO(g)", "steps": [{"step": "NiCp(NO)(g) → NiCp(NO)*", "values": "as above"}, {"step": "NiCp(NO)* → Ni(Cp)* + NO*", "times": "1/3", "values": "as above"}, {"step": "Ni(Cp)* → Ni(cyclo[CCHCHCHCH])* + H*", "times": "1/3", "rev-vdW-DF2": [0.58, 0.79, 6.1, 7.2, 8.1], "r²SCAN+rVV10": [0.54, 0.74, 6.5, 7.6, 8.4], "optB88-vdW": [0.72, 0.96, 4.2, 5.8, 6.8], "RPBE": [0.68, 0.96, 4.2, 5.7, 6.8], "bonds_at_the_saddle": "C–H 1.91 Å", "log10_prefactor": 14.2}, {"step": "Ni(cyclo[CCHCHCHCH])* → Ni* + cyclo[CCHCHCHCH]*", "times": "1/3", "rev-vdW-DF2": [0.41, 0.71, 4.7, 6.1, 7.0], "r²SCAN+rVV10": [0.43, 0.78, 4.0, 5.4, 6.5], "optB88-vdW": [0.34, 0.64, 5.4, 6.7, 7.5], "RPBE": [0.25, 0.64, 5.5, 6.7, 7.6], "bonds_at_the_saddle": "Ni–C 3.31 Å", "log10_prefactor": 12.3}, {"step": "cyclo[CCHCHCHCH]* → cyclo[CCCHCHCH]* + H*", "times": "1/3", "values": "as above"}, {"step": "NiCp(NO)* + H* → Ni(NO)* + CpH*", "times": "2/3", "values": "as above"}, {"step": "CpH* → CpH(g)", "times": "2/3", "values": "as above"}, {"step": "Ni(NO)* → Ni* + NO*", "times": "2/3", "values": "as above"}, {"step": "NO* → NO(g)", "values": "as above"}]}, "by_thermodynamics": {"about": "Each reactant's most favourable overall reaction by itself or with the film, whatever its rate, among the calculated solids and this network's gases, by rev-vdW-DF2's free energy at 300 °C.", "NiCp(NO)": {"reaction": "29/4 Ni2Si(s) + NiCp(NO)(g) → 1/2 Ni31Si12(s) + 1/4 Si3N4(s) + 1/2 SiO2(s) + 15/4 C(s) + 5/4 CH4(g)", "electronic energy, and free energy at 200, 300 and 400 °C with each gas at 1 bar, in eV": {"rev-vdW-DF2": [-7.29, -7.07, -7.02, -6.96], "r²SCAN+rVV10": [-7.96, -7.74, -7.69, -7.63], "optB88-vdW": [-7.83, -7.61, -7.56, -7.5], "RPBE": [-5.77, -5.54, -5.49, -5.44]}, "agreement": "The functionals agree on the sign at 300 °C, where they differ by up to 2.20 eV, or 32% of its mean size."}, "Si2H6": {"reaction": "2 Ni2Si(s) + Si2H6(g) → 4 NiSi(s) + 3 H2(g)", "electronic energy, and free energy at 200, 300 and 400 °C with each gas at 1 bar, in eV": {"rev-vdW-DF2": [-1.3, -2.25, -2.41, -2.59], "r²SCAN+rVV10": [-1.14, -2.08, -2.25, -2.43], "optB88-vdW": [-1.09, -2.03, -2.2, -2.38], "RPBE": [-0.76, -1.7, -1.87, -2.04]}, "agreement": "The functionals agree on the sign at 300 °C, where they differ by up to 0.54 eV, or 25% of its mean size."}}, "decomposition_in_the_gas": {"method": "Single points in Gaussian bases in our DFT code, on PBE0-D3(BJ) structures, for the single steps that a search with the learned potential OrbMol-v2 found likeliest. Saddles have transition-state theory's rates, and bonds that break without one a ceiling, from rejoining at every collision. The rates are for 10 Pa of the vapour in 100 Pa of N2, and are forward ones alone, so less is lost where the products rejoin. Surfaces, chains and routes of several steps aren't counted, and can be far faster. Against 5 measured rates of silanes' and aluminium alkyls' eliminations at high pressure, the rates were off by a mean factor of 18.1 in ωB97M-V, 19.8 in PBE0-D3(BJ) and 86.0 in r²SCAN-D4. As free-energy barriers, in ωB97M-V, 8 differences between them of over 0.2 eV (0.68 on average) were 29% off, and 100% had the right sign. So ωB97M-V missed our pass mark (tenfold, with differences under 50% off and 85% right in sign). No transition metal's rate was checked, nor the slowing at low pressure. These rates aren't in the simulation.", "NiCp(NO)": {"fastest_at_400_°C": "NiCp(NO) → NiCp + NO", "doubts": ["Some of these results are doubtful; see the notes after them."], "log10 of a ceiling on the calculated channels' forward rate per second at 200, 300 and 400 °C": {"ωB97M-V": [-5.5, -1.3, 1.3], "PBE0-D3(BJ)": [-10.2, -5.0, -1.4], "r²SCAN-D4": [-22.2, -14.8, -9.7], "ωB97M(2)": [-17.9, -11.3, -6.7], "CCSD(T)": [-17.3, -10.8, -6.3]}, "notes_on_the_results": {"doubts": ["ωB97M-V's energy of NiCp(NO) → NiCp + NO is 108 kJ/mol below CCSD(T)'s 351 (both electronic), so the main value is unsure."]}}, "Si2H6": {"fastest_at_400_°C": "Si2H6 → SiH4 + SiH2", "doubts": ["Some of these results are doubtful; see the notes after them."], "log10 of the calculated channels' forward rate per second at 200, 300 and 400 °C": {"ωB97M-V": [-7.6, -3.8, -1.2], "PBE0-D3(BJ)": [-9.8, -5.4, -2.5], "r²SCAN-D4": [-9.9, -5.5, -2.6], "ωB97M(2)": [-8.0, -4.1, -1.5], "CCSD(T)": [-8.0, -4.1, -1.5]}, "notes_on_the_results": {"doubts": ["This molecule is one of the check's. At 327 °C and high pressure, ωB97M-V's rate for single molecules is 25 times too fast."]}}}}, "simulated_growth": {"about": "Simulated every 25 °C. Growth is the metal's atoms a nm² in the last cycle, and counts from 0.15. It's unlimited, as in chemical vapour deposition, if it's over 30 or if a dose of the precursor by itself still deposits over a quarter as much after 200 to 1,900 s of it, on the shared steps, which lack any traps or routes that this cycle's add. That deposit may then still be changing, by tenfold or more. What one reactant deposits otherwise is named at about that share, and etching is a net loss of the metal. Such rates assume an endless supply of gas. Self-limited growth needn't be saturated, since the cycle may clear the residues that stop a reactant by itself. A window is where growth is self-limited, the metal's share of the deposit is within 9 at.% of the film's, the precursor doesn't go on depositing with its residues, and no foreign solid is named. One is named only if it's favoured at the end of every dose (in unlimited growth, of the precursor's), among the elements and the incomplete set of compounds, nearly all binary, that were calculated. The face also has to hold over one atom a nm² of each of its foreign elements, even if only in whole ligands, so a solid may be favoured within a window too. Of several, the one that gains most for each of its atoms is named, though another may be more stable. Where the cycles swing, and no solid passes that test in all of them, one that passes it in over half of them is named. Wherever growth passed those tests as self-limited, up to five cycles were also run with the precursor's dose 100 times as long, and likewise with that of any co-reactant with Al or Zn. The precursor's part of a deposit is its metal, and that co-reactant's is all the rest. Unless that part was then under 4.5 atoms a nm², or under 7.5 times the usual growth, whole runs followed with the dose 10 and 100 times as long, and one that swings gives its mean. A rise from one length to the next is steep if each usual dose's length adds over 0.15 atoms a nm², and over a quarter of the usual growth. Growth doesn't count as self-limited where that part passes 45 atoms a nm² (80 for the precursor on a metal, with a co-reactant of Si or B, or with one of Al or Zn where the precursor alone deposits under 0.15) with or after a steep rise, even if it then levels off. Where the hundredfold dose gave under 45, but over 13.5 and over 22.5 times the usual growth, a dose 1,000 times as long was run too, which counts only if its own rise is steep. All those runs start from the clean face, which a longer dose can poison sooner, so a rise can be missed. The amounts are given up to 400 °C, and not for the further runs. All four functionals put every checked deposition from a halide, a carbonyl or RuO4 too far uphill, by about half of its enthalpy's mean size, so a lack of growth, or etching, may be false even where they agree.", "doubt": "As the precursor lands, a ligand already lets go of much of its hold on the metal, so its binding includes that, and its first barriers aren't those of the whole molecule. Whether a search finds such a form is partly chance, and can make similar precursors' binding differ by over 2 eV. The precursor's carbon has no sink in the model's main runs, so any that stays shuts the face, and limits the growth by assumption. A lack of deposition by the precursor alone, or a window's upper end, is therefore no sign that it's stable. In the other limit, if its carbon can also become graphite with no barrier, which may be too easy, the precursor alone first goes on depositing at 475 °C in rev-vdW-DF2. Only bare C atoms and chains become graphite, so any other fragments can jam the face, and delay that by over 100 K. Near or below the simulated amounts of Si*, DFT's layers rebuild the face or react, so their saturation is unsure, and a real face may go on reacting.", "rev-vdW-DF2": {"outcomes": {"50 to 100 °C": "self-limited growth, off the film's composition, with solid Si3N4 favoured", "125 °C": "self-limited growth, off the film's composition, with solid SiO2 favoured", "150 to 225 °C": "self-limited growth, off the film's composition", "250 to 375 °C": "no growth of Ni2Si, with solid SiC favoured", "400 to 450 °C": "no growth of Ni2Si, with solid C favoured", "475 to 650 °C": "self-limited growth, off the film's composition, with solid C favoured"}, "°C": [100, 150, 200, 250, 300, 350, 400], "Ni in a cycle": [1.8, 1.6, 5.7, 0, 0, 0, 0], "Si in a cycle": [3.6, 3.2, 11, 0, 0, 0, 0.0078], "Ni from the precursor alone, with no sink for its carbon": [0.015, 0.015, 0, 0, 0, 0, 0], "Ni from the precursor alone, if its residues can form solids, and its carbon graphite, with no barrier": [0.015, 0.015, 0, 0, 0, 0, 0.02], "atoms a nm² in a cycle with longer doses of NiCp(NO)": {"125 °C": {"times as long": [1, 10, 100], "Ni": [0.85, 2.5, 7.4], "Si": [1.7, 5.1, 15]}}, "earlier_cycles_that_did_grow_where_the_last_doesn't,_if_ten_or_more": {"250 °C": 26}, "where_the_layer_swings_from_cycle_to_cycle_so_that_the_last_ones'_mean_is_given": "400 °C", "C left in broken ligands by its first dose": [0.98, 4.1, 9.4, 19, 20, 22, 21]}, "r²SCAN+rVV10": {"outcomes": {"50 to 125 °C": "self-limited growth, off the film's composition, with solid Si3N4 favoured", "150 to 175 °C": "self-limited growth, off the film's composition, with solid SiO2 favoured", "200 °C": "self-limited growth, off the film's composition", "225 to 300 °C": "self-limited growth, off the film's composition, with solid SiC favoured", "325 to 400 °C": "no growth of Ni2Si, with solid SiC favoured", "425 to 450 °C": "no growth of Ni2Si, with solid C favoured", "475 to 650 °C": "self-limited growth, off the film's composition, with solid C favoured"}, "°C": [100, 150, 200, 250, 300, 350, 400], "Ni in a cycle": [1.4, 1.4, 6.8, 6.6, 5.5, 0, 0], "Si in a cycle": [2.9, 2.9, 14, 13, 11, 0, 0.0057], "Ni from the precursor alone, with no sink for its carbon": [0.0093, 0.027, 0, 0, 0, 0, 0], "Ni from the precursor alone, if its residues can form solids, and its carbon graphite, with no barrier": [0.0093, 0.027, 0, 0, 0, 0, 0.0099], "still_changing_in_the_last_cycle": "125 to 150 and 400 to 425 °C", "earlier_cycles_that_did_grow_where_the_last_doesn't,_if_ten_or_more": {"325 °C": 17}, "C left in broken ligands by its first dose": [0.25, 1.7, 10, 19, 20, 20, 20]}, "optB88-vdW": {"outcomes": {"50 to 100 °C": "self-limited growth, off the film's composition, with solid Si3N4 favoured", "125 to 150 °C": "no growth of Ni2Si", "175 °C": "no growth of Ni2Si, with solid SiO2 favoured", "200 to 225 °C": "no growth of Ni2Si", "250 to 400 °C": "no growth of Ni2Si, with solid SiC favoured", "425 to 650 °C": "no growth of Ni2Si, with solid C favoured"}, "°C": [100, 150, 200, 250, 300, 350, 400], "Ni in a cycle": [1.5, 0, 0, 0, 0, 0, 0], "Si in a cycle": [3.0, 0, 0, 0, 0, 0, 0], "Ni from the precursor alone, with no sink for its carbon": [0, 0.025, 0, 0, 0, 0, 0], "Ni from the precursor alone, if its residues can form solids, and its carbon graphite, with no barrier": [0, 0.025, 0, 0, 0, 0, 0.017], "still_changing_in_the_last_cycle": "525 to 550 °C", "C left in broken ligands by its first dose": [1.8, 4.6, 6.3, 18, 22, 21, 21]}, "RPBE": {"outcomes": {"50 to 75 °C": "no growth of Ni2Si, with solid Si3N4 favoured", "100 to 150 °C": "no growth of Ni2Si", "175 to 200 °C": "no growth of Ni2Si, with solid SiC favoured", "225 to 650 °C": "no growth of Ni2Si, with solid C favoured"}, "°C": [100, 150, 200, 250, 300, 350, 400], "Ni in a cycle": [0, 0, 0, 0, 0, 0, 0], "Si in a cycle": [0, 0, 0, 0, 0, 0, 0], "Ni from the precursor alone, with no sink for its carbon": [0, 0, 0, 0, 0, 0, 0], "Ni from the precursor alone, if its residues can form solids, and its carbon graphite, with no barrier": [0, 0, 0, 0, 0, 0.0056, 0], "still_changing_in_the_last_cycle": "100 °C", "C left in broken ligands by its first dose": [1.3, 5.0, 7.8, 10, 11, 11, 11], "at_400_°C_where_the_cycles_give_no_growth": {"left_on_each_nm2": {"Si*": 15, "C2*": 2.3, "CHCHC*": 1.9, "cyclo[CCCHCHCH]*": 0.8}, "most_limiting_step": "CHC* + H* → C2H2*, in the dose and purge of Si2H6. Its barrier on the bare face is 0.65 eV. Made ten times faster both ways, it raises the growth a few cycles later from 0.0015 to 0.0029, the most of 2 tried that pile up no residue. Over the last 20 of 200 more cycles the mean growth is 0.0037 with that haste, and 0.00049 without."}}, "rev-vdW-DF2, if every adsorbate crowds every other": {"50 to 500 °C": "no growth of Ni2Si", "525 to 650 °C": "no growth of Ni2Si; the precursor by itself deposits more if its residues can form Ni3C (which is unstable to its elements at 300 °C, and so stands for an impure film)"}}, "one_simulated_cycle": {"about": "Cycle 100 of rev-vdW-DF2's simulation at 150 °C, on each nm². Only the largest amounts are given.", "doses": [{"dose": "NiCp(NO)", "gases_given_off_less_taken_up": {"NiCp(NO)(g)": -1.6, "NO(g)": 1.5, "CpH(g)": 0.74, "H2(g)": 0.12}, "left_after_its_purge": {"Si*": 12, "cyclo[CCCHCHCH]*": 2.9, "O*": 0.68, "cyclo[CH(Si)CHCHCHCH]*": 0.35, "NO*": 0.086}, "change_in_solids": {"NiSi2(s)": 1.3, "NiSi(s)": 0.26}}, {"dose": "Si2H6", "gases_given_off_less_taken_up": {"H2(g)": 3.8, "Si2H6(g)": -1.6, "CpH(g)": 0.84, "NO(g)": 0.049}, "left_after_its_purge": {"Si*": 15, "cyclo[CCCHCHCH]*": 2.4, "O*": 0.68}, "change_in_solids": {"NiSi2(s)": 0.26, "NiSi(s)": -0.26}}]}, "simulated_window_up_to_400_°C": {"rev-vdW-DF2": "none", "r²SCAN+rVV10": "none", "optB88-vdW": "none", "RPBE": "none", "agreement": "No functional has one.", "rev-vdW-DF2, if every adsorbate crowds every other": "none", "self-limited growth, without the window's other conditions": {"rev-vdW-DF2": "50 to 225 °C", "r²SCAN+rVV10": "50 to 300 °C", "optB88-vdW": "50 to 100 °C", "RPBE": "none"}}}